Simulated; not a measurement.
{"formula": "La6Ge2Te3Se", "space_group": "C2/m", "property": "surface energy and work function", "of": {"face": "(1 0 0)", "terminations": ["La, with TeSe at 0.15 Å beneath it as cut", "LaGeTe, with La at 0.15 Å beneath it as cut"]}, "method": {"name": "r²SCAN+rVV10 on a slab", "program": "dft", "known_error": "In our r²SCAN tests, work functions were 0.2 eV too low on average and up to 0.7 (37 faces of 16 crystals), and five elements' mean surface energies within 21% of measurement; compounds' are untested."}, "notes": ["The surface stress is rough: in our test on one face of a metal, it went from 0.8 to 1.9 N/m with the mesh and the thickness.", "The cut breaks 5.0 La–Te (3.28 to 3.29 Å), 2.5 La–Ge (2.99 Å) and 2.5 La–Se (3.12 Å) bonds per nm², for the two new faces together.", "The slab's two sides differ, so its energy and stress are their means, and any pair of numbers is in the order of the terminations.", "The slab is bare and stoichiometric. A learned potential (PET-OMat) chose its cut and starting positions, from which r²SCAN+rVV10 relaxed it, with its middle held. A reconstruction may have been missed, and no other thickness was tried.", "The values leave out spin–orbit coupling."], "values": {"mean_surface_energy_J_per_m2": 0.72, "work_function_eV": [2.51, 3.25], "mean_tensile_surface_stress_averaged_over_directions_N_per_m": 0.9, "outer_atoms_move_out_from_slab_middle_A": [{"La": -0.28}, {"Ge": -0.1, "Te": 0.1, "La": -0.06}]}, "structure": {"cell": {"a": 19.65, "b": 4.459, "c": 9.03, "beta": 104.49}, "sites": [["La", "4i", 0.1642, 0, 0.6008], ["La", "4i", 0.1724, 0, 0.069], ["La", "4i", 0.4923, 0, 0.2571], ["Ge", "4i", 0.3348, 0, 0.1702], ["Te", "2a", 0, 0, 0], ["Te", "4i", 0.3353, 0, 0.6664], ["Se", "2c", 0, 0, 0.5]], "relaxed_in": "r²SCAN+rVV10", "starting_structure": "a calculated one from the Alexandria database", "slab": {"atoms": 24, "thickness_A": 19.0, "surface_cell": {"a": 4.46, "b": 9.03, "gamma": 90.0}}}, "ground_state": {"method": "r²SCAN+rVV10", "program": "dft", "energy_above_hull_meV_per_atom": 9, "magnetic_order": "none"}, "notes_on_the_results": {"notes": ["Another cut of this face gives 0.77 J/m²."]}, "run_times": {"this_property": ["The learned potential PET-OMat, first guess at the structure, which DFT may not use (12 atoms): 7 s on 4 vCPUs (Intel Xeon).", "The learned potential PET-OMat, screening and relaxations of candidate slabs, 3 runs (at most 112 atoms): from 50 s (1 face) to 3.8 min (16 faces) on 16 vCPUs, summing to 5.5 min.", "r²SCAN+rVV10 relaxation in a fixed cell, 5 runs (cell with vacuum): from 39 s (24 atoms, 36 k-points, 4 steps) to 2.5 min (24 atoms, 36 k-points, 5 steps) on 16 vCPUs, summing to 6.6 min.", "r²SCAN+rVV10 single point, 9 runs: from 54 s (24 atoms, 78 k-points, cell with vacuum) to 2.9 min (48 atoms, 30 k-points, cell with vacuum) on 16 vCPUs, summing to 18 min.", "Together these used 8.0 vCPU-hours.", "These runs were for 5 cuts of its faces together."]}}